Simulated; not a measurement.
{"formula": "W2Fe3P", "space_group": "P6_3/mmc", "property": "relaxed structure and formation energy", "method": {"name": "r²SCAN", "program": "dft", "known_error": "On magnetic metals in our tests, it missed measured formation enthalpies by 0.08 eV per atom and volumes by 2% on average. Its competing phases and elements may have used any of our builds. Put on one zero, their energies agreed within 0.13 meV per atom in nine of ten, but about one magnetic run in fifty ended in another state."}, "notes": ["A learned potential took the relaxation's first steps, and DFT finished it. No distortion of lower symmetry was looked for, except any that an order of spins or orbitals brings, so the crystal may be unstable against one.", "The values with spin–orbit coupling rest on a further run, with no atom moved and the spins started along c. All the others leave it out.", "The hull is built from a list of measured and predicted phases of these elements, in the same method. Most of those were relaxed by a learned potential and then loosely by DFT, which in a few left the potential's cell as it was.", "In our tests the cohesive energies of 22 transition metals missed by 0.4 eV per atom on average, and a compound carries its elements' errors in proportion.", "The states at the Fermi level are averaged over about 0.1 eV.", "The formation energy is relative to bcc W, ferromagnetic bcc Fe and black P (measured enthalpies usually start from red P or else from white P, which lies higher).", "Our list of phases has no other structure of this formula, so none was compared.", "r²SCAN puts the magnetic metals Cr, Fe and Co too low in energy beside many of their compounds, so one that has been made can seem unstable, most of all where that element is among its competing phases. In our tests, the formation energies of CoSb, Co₂P, Zr₂Co, HfCo₂, FeGe, FeSi and Cr₃Si lay about 0.1 to 0.2 eV per atom above measured ones, but those of Pt's alloys with Cr or Fe (CrPt₃, FePt, FePt₃ and Fe₃Pt) lay about as far below.", "r²SCAN can give a metal moments that are too large, or that the real one lacks, and can choose the wrong order."], "values": {"formation_energy_eV_per_atom": -0.104, "energy_above_hull_meV_per_atom": 71, "cohesive_energy_eV_per_atom": 5.66, "band_gap_eV": 0.0, "states_at_fermi_level_per_eV_per_atom": 0.4, "unenhanced_sommerfeld_coefficient_mJ_per_K2_per_mol_of_atoms": 0.94, "density_g_per_cm3": 12.59, "volume_Å3_per_atom": 12.44, "magnetic_order": "antiferromagnetic", "kind_of_order_is_decided_in_this_method": true, "net_moment_μB_per_formula_unit": 0.0, "formation_energy_with_spin_orbit_eV_per_atom": -0.095, "band_gap_with_spin_orbit_eV": 0.0, "states_at_fermi_level_with_spin_orbit_per_eV_per_atom": 0.42, "dimensions_of_bonding": 3, "is_polar": false, "nearest_neighbours_Å": {"Fe–Fe": 2.35, "Fe–P": 2.36, "W–Fe": 2.74}, "neighbours": {"W": "9 Fe (3 at 2.74 and 6 at 2.78 Å), 3 P at 2.78 Å and 4 W (3 at 2.89 and 1 at 2.90 Å)", "Fe": "4 Fe (2 at 2.35 and 2 at 2.40 Å), 2 P at 2.36 Å and 6 W (2 at 2.74 and 4 at 2.78 Å)", "P": "6 Fe at 2.36 Å and 6 W at 2.78 Å [PFe₆W₆ icosahedron]"}, "lowest_mixture_of_other_formulas": [{"formula": "Fe3P", "space_group": "I-4", "share_of_atoms": 0.667, "formation_energy_eV_per_atom": -0.264, "structure_is_from": "the Materials Project"}, {"formula": "W", "share_of_atoms": 0.333}], "energy_above_that_mixture_meV_per_atom": 71}, "structure": {"cell": {"a": 4.742, "c": 7.667}, "sites": [["W", "4f", "1/3", "2/3", 0.0607], ["Fe", "6h", 0.8315, 0.663, 0.25], ["P", "2a", 0, 0, 0]], "relaxed_in": "r²SCAN", "before_relaxation": {"source": "a calculated one, made by putting other elements into a structure from the Materials Project or the Crystallography Open Database and relaxing it with the learned potential PET-OMat", "space_group": "P6_3/mmc", "cell": {"a": 4.773, "c": 7.317}, "sites": [["W", "4f", "1/3", "2/3", 0.0633], ["Fe", "6h", 0.8302, 0.6604, 0.25], ["P", "2a", 0, 0, 0]]}}, "notes_on_the_results": {"notes": ["Through its 3 P, W shares edges with 3 W, and corners with 9 W (W–P–W 117 to 180°). That count leaves out Fe."]}, "run_times": {"relaxation_and_ground_state": ["The learned potential PET-OMat, first guess at the structure, which DFT may not use (12 atoms): 10 s on 4 vCPUs (AMD EPYC).", "r²SCAN single point, 14 runs: from 9 s (12 atoms, 100 k-points, spin-polarised) to 2.1 min (24 atoms, 160 k-points, spin-polarised, light settings) on 4 vCPUs, summing to 11 min.", "r²SCAN single point (24 atoms, 160 k-points, spin-polarised, light settings): 3 s on one H100 GPU.", "r²SCAN relaxation, 5 runs (12 atoms, 320 k-points): from 11 s (2 steps) to 2.0 min (spin-polarised, 8 steps) on 4 vCPUs, summing to 3.2 min.", "r²SCAN single point, 2 runs (12 atoms, 320 k-points, spin-polarised, light settings): 2.0 to 2.6 min each on 4 vCPUs.", "r²SCAN single point (12 atoms, 320 k-points, spin-polarised, light settings): 2.2 min on 16 vCPUs (Intel Xeon).", "r²SCAN single point, with its SCF unconverged (12 atoms, 320 k-points, spin-polarised, light settings): 6.7 min on 4 vCPUs (AMD EPYC).", "r²SCAN single point with band energies (12 atoms, 847 k-points, bands at 138 k-points, spin-polarised): 79 s on 4 vCPUs (AMD EPYC 9R45).", "r²SCAN single point with density of states (12 atoms, 144 k-points, 1,152-point k-mesh for the density of states, spin-polarised): 48 s on 4 vCPUs (Intel Xeon 6975P-C).", "r²SCAN+SOC single point with density of states (12 atoms, 144 k-points, 1,152-point k-mesh for the density of states): 15 min on 4 vCPUs (Intel Xeon 6975P-C).", "Together these used 3.4 vCPU-hours and 3 s of an H100."]}}